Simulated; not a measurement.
{"material": "amorphous Ta₀.₆Sm₀.₄O₂.₁ on GaN", "family": "amorphous insulators on GaN and silicon carbide", "design": {"channel": "GaN", "host": "Ta", "guest": "Sm", "share": 0.4, "nitrogen": 0}, "what": "band alignment of amorphous Ta₀.₆Sm₀.₄O₂.₁ on GaN(0001)", "method": "The line-up is the mean of 10 stacks in r²SCAN, and the insulator's edges are the median of 6 vibrating cells in dielectric-dependent PBE0. All were quenched with the learned potential PET-MAD. The channel's edges are HSE06's, with spin–orbit coupling. The code is our DFT code, but for the channel's lattice and spin–orbit shift and the permittivity, which are VASP's. The interfaces are abrupt, with no interlayer. A stack has a gap if r²SCAN gives it over 0.3 eV at its one k-point. The others are averaged in, and the barriers are unsound if they are the majority. The optical permittivity is from r²SCAN in VASP.", "check_against_measurements": {"summary": "Barriers for holes were compared with 18 photoemission values from three groups, mostly of simple oxides on GaN. A change of insulator within one group's values was 0.63 eV off, against 1.03 eV for predicting no change, but among the metal oxides alone it was hardly better than predicting no change. Barriers for electrons failed the same check (1.6 eV off, no better than no change), and oxynitrides, the interface's own dipole and the other properties are unchecked.", "properties": {"barrier for holes": {"bar": "missed, with an error in a change of 0.63 eV, where 0.5 was allowed and predicting no change gives 1.03", "least_change_taken_as_resolved": "0.65 eV"}}, "failed": {"barrier for electrons": "an error in a change of 1.63 eV, against a bar of 0.50 and 1.60 for predicting no change"}}, "known_limit": "Against 12 measured cases on GaN and SiC, ten of this method's conduction edges were within about 0.8 eV, as often high as low. MgO's was about 3 eV too low, and that of an oxide of Al and Ti 1.5 eV too high. So a change in the barrier for electrons between insulators was no better than predicting none. Where our DFT code holds a lanthanide's 4f shell in the core, it uses pslibrary's PAW files with an added f projector. That projector was set by agreement with VASP, so a repeat in VASP isn't wholly independent.", "caveats": ["The learned potential treated Sm as Y. DFT has Sm with its 4f shell in the core, so the edges leave out any 4f levels.", "By our own rule, a cell is partly crystallised if its cations' strongest Bragg peak is over half a perfect crystal's. Glassy ones have 0.15 to 0.4 of it, and some lie between.", "The hybrid's gaps of these glasses can miss those of real films by about 2 eV either way. Silica's is 9.9 eV against a measured 8.9 (Afanas'ev and Stesmans, 2000), and MgO's barriers on GaN are 2.3 eV for holes and 0.1 for electrons, against a measured 1.2 and 2.8 (Supardan and colleagues, 2019)."], "against_photoemission": "This very pair wasn't compared. In the check's Ta₂O₅ on GaN, the insulator's conduction edge over the channel's valence edge is 0.78 eV above one group's measured value, and the barrier for holes is 0.44 eV above one group's measured value. This design may miss by another amount.", "percent_of_stacks_with_a_gap": 100.0, "channel_gap_ev": 3.154, "values": {"electron_barrier_ev": 1.533, "hole_barrier_ev": 1.086, "insulator_gap_ev": 5.773, "density_g_cm3": 7.366, "optical_permittivity": 3.905}, "standard_errors_of_sampling": {"electron_barrier_ev": 0.104, "hole_barrier_ev": 0.118, "insulator_gap_ev": 0.133, "density_g_cm3": 0.183, "optical_permittivity": 0.094}, "partly_crystallised_but_counted_with_the_rest": {"stacks": "0 of 10", "cells_of_the_glass": "0 of 6"}, "definitions": "The barrier for holes is the channel's valence edge less the insulator's, and that for electrons is the insulator's conduction edge less the channel's. By our own rule, the glass's valence edge passes over one filled level for every 20 anions, which in oxides usually puts it 0.2 to 0.7 eV under the highest, and with nitrogen can put it further. Its conduction edge passes over up to as many empty levels that are spread over fewer than ten atoms.", "run_times": ["r²SCAN and HSE06 on the channel's crystal in our DFT code (4 atoms): 11 s on 16 vCPUs (Intel Xeon).", "melt, quench and vibrations of the glass with PET-MAD, 6 runs (93 atoms): 1,441 to 2,507 s each on 4 vCPUs (AMD EPYC).", "r²SCAN relaxation of the glass in our DFT code, 6 runs (93 atoms): 214 to 911 s each on 16 vCPUs (Intel Xeon).", "levels of the glass in our DFT code, once with HSE06 and twice with dielectric-dependent PBE0, 6 runs (93 atoms): 222 to 548 s each on 16 vCPUs (AMD EPYC, Intel Xeon).", "melt and quench of the insulator on the channel with PET-MAD, 10 runs (276 atoms): 1,202 to 2,524 s each on 16 vCPUs (AMD EPYC).", "r²SCAN relaxation of the stack in our DFT code, 10 runs (366 atoms): 435 to 1,155 s each on 16 vCPUs (Intel Xeon)."]}